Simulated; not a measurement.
{"formula": "TlMnSeF2", "space_group": "P4/mmm", "property": "Bader charges", "method": {"name": "r²SCAN, with Bader's analysis of the density", "program": "our DFT code", "known_error": "In our tests on over 100 crystals, our DFT code's and VASP's mean charges of an element differed by 0.01 e in the median, and by about 0.3 e at most, in perchlorates, where our DFT code's match a calculation with all the electrons."}, "notes": ["A Bader charge is not an oxidation state: in a salt it's usually smaller, and in an alloy it also counts how the atoms share the space.", "Our own script averages the atoms' charges, and gives any maximum of the density on a bond between two like atoms of a non-metal or metalloid to those atoms.", "Electrons between the atoms, as in an electride, count as an atom's unless the density has a maximum there.", "The values leave out spin–orbit coupling.", "The remaining notes are on the crystal's structure and ground state.", "Without a U, r²SCAN can turn an insulating oxide or halide with moments into a metal.", "r²SCAN can give a metal moments that are too large, or that the real one lacks, and can choose the wrong order."], "caution": "The crystal's structure or ground state is in some doubt; see the notes after the results.", "structure": {"cell": {"a": 4.097, "c": 5.506}, "sites": [["Tl", "1a", 0, 0, 0], ["Mn", "1d", 0.5, 0.5, 0.5], ["Se", "1c", 0.5, 0.5, 0], ["F", "2e", 0, 0.5, 0.5]], "relaxed_in": "r²SCAN", "starting_structure": "a calculated one from the Alexandria database"}, "values": {"mean_charges_e": {"Tl": 0.74, "Mn": 1.6, "Se": -0.71, "F": -0.81}, "mean_basin_volumes_Å3": {"Tl": 25.6, "Mn": 10.2, "Se": 26.6, "F": 15.0}}, "ground_state": {"method": "r²SCAN", "program": "our DFT code", "energy_above_hull_meV_per_atom": 97, "magnetic_order": "antiferromagnetic"}, "notes_on_the_results": {"notes": ["The remaining notes are on the crystal's structure and ground state.", "Against the structure on which the magnetic orders were first compared, the lowest one's relaxation strains the crystal by up to 1.9%."]}, "run_times": {"this_property": ["Our DFT code, r²SCAN single point with Bader charges (10 atoms, 486 k-points, spin-polarised): 33 s on 16 vCPUs (Intel Xeon)."]}}